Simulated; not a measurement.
{"formula": "Rb2CuCl7", "space_group": "I4/mmm", "property": "Bader charges", "method": {"name": "r²SCAN+rVV10, with Bader's analysis of the density", "program": "our DFT code", "known_error": "In our tests on over 100 crystals, our DFT code's and VASP's mean charges of an element differed by 0.01 e in the median, and by about 0.3 e at most, in perchlorates, where our DFT code's match a calculation with all the electrons."}, "notes": ["Sites are numbered by element in the order of the structure's list, and are given only where an element's atoms differ by 0.05 e or more.", "A Bader charge is not an oxidation state: in a salt it's usually smaller, and in an alloy it also counts how the atoms share the space.", "Our own script averages the atoms' charges, and gives any maximum of the density on a bond between two like atoms of a non-metal or metalloid to those atoms.", "The remaining notes are on the crystal's structure and ground state.", "DFT overbinds the Cl₃⁻ ion. In our test of the free ion, Cl⁻ and Cl₂ bind by 1.07 eV in CCSD(T), but by 1.50 in r²SCAN and 1.29 in HSE06. So a crystal that holds it can seem more stable than it is, by about that difference for each ion. In our tests on three salts of Br₃⁻ and I₃⁻, which are measured from the solid halogens, r²SCAN and HSE06 differed by under 0.1 eV, against 0.6 to 0.7 for those of F₃⁻.", "r²SCAN+rVV10 puts Cu's and Ag's filled d levels too high, so such a compound's gap is typically 1 to 2 eV too narrow, and can close."], "caution": "The crystal's structure or ground state is in some doubt; see the notes after the results.", "structure": {"cell": {"a": 7.305, "c": 10.156}, "sites": [["Rb", "4d", 0, 0.5, 0.25], ["Cu", "2a", 0, 0, 0], ["Cl", "2b", 0, 0, 0.5], ["Cl", "4e", 0, 0, 0.2756], ["Cl", "8h", 0.2109, 0.2109, 0]], "relaxed_in": "r²SCAN+rVV10", "starting_structure": "a calculated one from the Alexandria database"}, "values": {"mean_charges_e": {"Rb": 0.9, "Cu": 1.0, "Cl": -0.4}, "charges_of_unlike_sites_e": {"Cl1": 0.06, "Cl2": -0.42, "Cl3": -0.5}, "mean_basin_volumes_Å3": {"Rb": 29.9, "Cu": 10.0, "Cl": 28.7}}, "ground_state": {"method": "r²SCAN+rVV10", "program": "our DFT code", "energy_above_hull_meV_per_atom": 21, "magnetic_order": "none"}, "notes_on_the_results": {"notes": ["The remaining notes are on the crystal's structure and ground state.", "Another structure of this formula, one built by analogy with a form of Rb₂AgCl₇, in space group C2/m, lies 5 meV per atom below the crystal."]}, "run_times": {"this_property": ["Our DFT code, r²SCAN+rVV10 single point with Bader charges (10 atoms, 5×5×5 k-mesh): 24 s on 4 vCPUs (Intel Xeon)."]}}